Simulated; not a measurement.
{"formula": "Ce4OsI3Br2", "space_group": "C2/m", "property": "a calculation that gave no result", "of": {"calculation": "a hybrid functional", "settings": {"hybrid": "HSE06"}}, "method": {"name": "a hybrid functional, for the crystal as relaxed in r²SCAN+U (U = 1 eV on Ce)", "program": "dft"}, "notes": ["The remaining notes are on the crystal's structure and ground state.", "r²SCAN+U can choose the wrong magnetic order, or give one to a crystal that really has none."], "caution": "The crystal's structure or ground state is in some doubt; see the notes after the results.", "structure": {"cell": {"a": 19.347, "b": 4.389, "c": 9.305, "beta": 103.48}, "sites": [["Ce", "4i", 0.1391, 0, 0.0717], ["Ce", "4i", 0.4979, 0, 0.7845], ["Os", "2a", 0, 0, 0], ["I", "2c", 0, 0, 0.5], ["I", "4i", 0.327, 0, 0.1713], ["Br", "4i", 0.3373, 0, 0.6918]], "relaxed_in": "r²SCAN+U (U = 1 eV on Ce)", "starting_structure": "a calculated one, made by putting other elements into a structure from the Materials Project or the Crystallography Open Database and relaxing it with the learned potential PET-OMat"}, "ground_state": {"method": "r²SCAN+U", "program": "dft", "energy_above_hull_meV_per_atom": 0, "magnetic_order": "ferromagnetic", "kind_of_order_is_decided_in_this_method": false}, "notes_on_the_results": {"notes": ["The electrons did not reach self-consistency.", "The remaining notes are on the crystal's structure and ground state.", "One compound that might be among its lowest competing phases, Ce₁₀Os₂Br₁₅ (structure by analogy, space group P-1, with 27 atoms in its primitive cell), went uncalculated, so the energy above the hull may be too low.", "The lowest calculated mixture of competing phases rests on the fitted energy of Ce, with which that metal's compounds are usually off by 0.1 eV for each of its atoms, and seldom by over 0.3. Alloys and other metal-rich compounds of Ce are left out in r²SCAN+U, and one of them might lower the mixture.", "The magnetic order is undecided, since the lowest states are too close to rank with confidence.", "The crystal comes out as a metal with its U, which suits insulators: a U favours moments, and an order of charges or orbitals that would open a gap can be missed.", "Spin–orbit coupling takes the ground state's density of states at the Fermi level from 0.37 to 0.46 per eV per atom."]}, "run_times": {"this_calculation": ["HSE06 single point with band energies, with its SCF unconverged, 2 runs (10 atoms, 36 k-points, bands at 14 k-points, spin-polarised): 3.3 to 5.4 min each on 16 vCPUs (Intel Xeon).", "PBEsol+U single point, with its SCF unconverged, 3 runs (10 atoms, 10 k-points, spin-polarised): 4.5 to 21 min each on 4 vCPUs, summing to 38 min.", "HSE06 single point, with its SCF unconverged, 2 runs (10 atoms, 36 k-points, spin-polarised): 2.4 to 9.4 min each on 16 vCPUs (Intel Xeon).", "Together these used 8.0 vCPU-hours."]}}